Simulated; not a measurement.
{"formula": "Ta3W", "space_group": "Immm", "property": "electron–phonon coupling and superconductivity", "method": {"name": "Harmonic phonons and their coupling to the electrons by linear response in r²SCAN, without spin–orbit coupling, and then the isotropic Eliashberg equations, with an assumed μ* of 0.13, the conventional value (arXiv:cond-mat/9604124), which we take at the phonons' root mean square energy", "program": "dft", "known_error": "In our tests on 39 superconductors it gave 0.3 to 5.5 times the measured transition temperature, and typically 1.3 times, on 20 its λ was typically 1.5 times the value inferred from experiment, and a few metals that hardly superconduct, or don't, got transitions of up to 12 K."}, "notes": ["The mesh of phonons stands for a supercell 11 Å wide. The electrons' smearing of 0.4 eV, with which the phonons were calculated, can hide a weak charge-density wave. For the sums over the Fermi surface, the phonons and their coupling were interpolated onto a much denser mesh.", "Spin–orbit coupling is left out, which may matter with Ta and W.", "Our own script gets the gap at 0 K, which is Δ and not 2Δ, from the isotropic transition by Mitrović's fit, the coherence length from that gap, and the penetration depth from λ and the plasma energy, as means over directions for a crystal without defects."], "caution": "Some of these results are doubtful; see the notes after them.", "values": {"electron_phonon_coupling_lambda": 0.53, "lambda_by_the_element_that_moves": {"Ta": 0.41, "W": 0.12}, "three_lowest_branches_share_of_lambda_percent": 36, "most_strongly_coupled_share_of_the_zone_that_gives_half_of_lambda_percent": 44, "superconducting_temperature_K": 1.5, "superconducting_temperature_at_other_mu_star_K": {"0.10": 2.4, "0.16": 0.83}, "superconducting_temperature_anisotropic_K": 1.7, "superconducting_temperature_by_mcmillans_formula_K": 1.7, "superconducting_temperature_by_allen_and_dynes_formula_K": 1.7, "superconducting_gap_meV": 0.23, "gap_spread_percent": 53, "london_penetration_depth_nm": 36, "coherence_length_nm": 360, "sommerfeld_coefficient_with_phonon_enhancement_mJ_per_K2_per_mol_of_formula_units": 12, "states_of_both_spins_at_fermi_level_per_eV_per_atom": 0.85, "plasma_energy_eV": 6.8, "root_mean_square_fermi_speed_1e6_m_per_s": 0.61, "coupling_weighted_logarithmic_mean_phonon_energy_meV": 14, "coupling_weighted_root_mean_square_phonon_energy_meV": 16, "lambda_times_mean_square_phonon_energy_meV2": 140, "phonon_energy_below_which_half_of_lambda_lies_meV": 16, "highest_phonon_energy_meV": 23}, "structure": {"cell": {"a": 3.258, "b": 4.622, "c": 9.263}, "sites": [["Ta", "2a", 0, 0, 0], ["Ta", "4j", 0.5, 0, 0.2593], ["W", "2c", 0.5, 0.5, 0]], "relaxed_in": "r²SCAN", "starting_structure": "a calculated one from the Alexandria database"}, "ground_state": {"method": "r²SCAN", "program": "dft", "energy_above_hull_meV_per_atom": 0, "magnetic_order": "none"}, "notes_on_the_results": {"notes": ["The anisotropic transition temperature is from equations that let the gap vary over the Fermi surface, and follow the density of states away from the Fermi level. At a quarter of that temperature, the middle 90% of the states at the Fermi level have gaps of 0.17 to 0.30 meV, a spread of 53% of their mean.", "With an eighth of the points on the mesh for the Fermi surface, λ comes out 4% lower, and the transition 0.2 K lower. The full mesh's density of states is within 3% of the converged one. The phonons' own mesh wasn't refined. At q = (0, 0.5, 0.5) and q = (0.5, 0, 0.5) in the reciprocal axes of the cell that is given, where a distortion would double the primitive cell, the phonons are merely interpolated, so an instability there could be missed."]}, "run_times": {"this_property": ["r²SCAN single point (4 atoms, 128 k-points): 5 s on 4 vCPUs (AMD EPYC).", "r²SCAN relaxation (4 atoms, 540 k-points, 4 steps): 15 s on 4 vCPUs (AMD EPYC).", "r²SCAN relaxation (4 atoms, 3,000 k-points, 4 steps): 14 s on 16 vCPUs (AMD EPYC).", "r²SCAN DFPT electron–phonon coupling with its ground state, Boltzmann resistivity and Eliashberg equations (4 atoms, 432 k-points, 16-point q-mesh, 8,192-point fine k- and q-mesh): 53 min on 16 vCPUs (AMD EPYC).", "Together these used 14 vCPU-hours."]}}